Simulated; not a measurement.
{"formula": "InSbSe4", "space_group": "P2/m", "property": "plasma frequency and Fermi velocity", "method": {"name": "r²SCAN+rVV10", "program": "The DFT code and BoltzTraP2 26.3.1", "known_error": "In our tests on 28 metals, its plasma frequencies missed the measured ones by 13% in the median and were mostly too high, most of all in the magnets Fe and FeSn, at 1.7 and 2.6 times the measured."}, "notes": ["BoltzTraP2 interpolated the bands from 944 irreducible k-points. The sums over the Fermi surface are at 300 K, without spin–orbit coupling. The plasma frequency is Drude's, unscreened. All electrons are taken to have one mean free path λ, which isn't calculated. Correlations that make electrons heavier are left out."], "caution": "Some of these results are doubtful; see the notes after them.", "values": {"plasma_frequency_eV": 0.89, "rms_fermi_velocity_1e5_m_per_s": 2.75, "resistivity_times_mean_free_path_1e-16_ohm_m2": 186, "lowest_plasma_frequency_eV": 0.73, "highest_plasma_frequency_eV": 1.05, "resistivity_times_mean_free_path_along_best_axis_1e-16_ohm_m2": 123, "resistivity_times_mean_free_path_along_worst_axis_1e-16_ohm_m2": 285}, "structure": {"cell": {"a": 6.118, "b": 3.83, "c": 6.658, "beta": 90.67}, "sites": [["In", "1a", 0, 0, 0], ["Sb", "1f", 0, 0.5, 0.5], ["Se", "2m", 0.2609, 0, 0.6635], ["Se", "2n", 0.2572, 0.5, 0.1775]], "relaxed_in": "r²SCAN+rVV10", "starting_structure": "a calculated one from the Alexandria database"}, "ground_state": {"method": "r²SCAN+rVV10", "program": "dft", "energy_above_hull_meV_per_atom": 67, "magnetic_order": "none"}, "notes_on_the_results": {"notes": ["The plasma frequency is 1.05 eV along b, 0.85 at 7° from the normal to the ab plane and 0.73 at 7° from a, with a root mean square of 0.89.", "The resistivity times λ is 123 × 10⁻¹⁶ Ω m² along b, 224 at 14° from the normal to the ab plane and 285 at 14° from a, with a harmonic mean of 186.", "In this method it has few carriers, whose number rests on a slight overlap of the bands, so these figures are only rough."]}, "run_times": {"this_property": ["r²SCAN+rVV10 single point with band energies, 5 runs (6 atoms, 294 k-points): from 7 s (bands at 140 k-points) to 13 s (bands at 944 k-points) on 16 vCPUs (AMD EPYC), summing to 47 s.", "BoltzTraP2, band interpolation and Boltzmann transport, 3 runs (6 atoms): from 3 s (3 bands, 140 irreducible k-points) to 5 s (4 bands, 944 irreducible k-points) on 4 vCPUs, summing to 11 s.", "Together these used 13 vCPU-minutes."]}}